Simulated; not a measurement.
{"material": "amorphous SiO₂/largely crystalline HfO₂ with an oxide layer of 75% Y and 25% Li", "family": "dipole layers between amorphous silica and largely crystalline hafnia", "design": {"dopant": "Li", "codopant": "Y", "share": 75}, "added_cations_1e14_per_cm2": {"Li": 1.81, "Y": 5.44}, "method": "Learned potentials made this structure. NEP89 quenched the two films, and PET-MAD relaxed them, and then, with every mass set to 25 u, melted the middle of the stack at 5000 K, held it at 3200 K for 4.5 ps, cooled it to 1400 K in 9 ps and then to 100 K, and relaxed it. r²SCAN at 500 eV (PAW, Γ point, dipole correction) then relaxed it for up to 12 steps, towards 0.12 eV/Å. Atoms tagged 0 stayed where the potentials put them, and those tagged 2 moved as one body. The undoped stacks' and crystalline oxides' values were calculated beforehand in the DFT code, with the same PAW files. A threshold shift is the vacuum step of a blank, which is the same stack with a layer of HfO₂, less this stack's.", "check_against_measurements": "This method missed its check: for six elements, differences between mean shifts were 0.32 V off, where 0.25 was allowed and predicting no change gives 0.44. That supports a large change's direction, and not its size. The other quantities are unchecked. No measured shift was compared for Li. Measured with Y alone, in other stacks: −0.14 V for 0.1 nm of its oxide, and −0.22 V for 0.7 nm (Zheng et al., IEEE Transactions on Electron Devices, 2022).", "limits": "There is no silicon channel, gate metal or fixed charge, and the layer was put at the interface by hand. The potentials have no explicit long-range electrostatics. PET-MAD's energies favour large dipoles more than r²SCAN's do, so it probably exaggerates differences between layers. The slab's free faces can set its gap. The melt's height is fixed by an assumed volume for each oxide, which the added thickness mostly repeats.", "note": "This is one small glass. Its step scatters from glass to glass by 0.6 to 1.2 V, depending on the layer, so only the mean of many is a prediction. A state's shares are as the DFT code divides it among the atoms, and another division would give other shares.", "zero_of_the_shifts": "The blank only adds HfO₂ to HfO₂, which should shift nothing, yet its vacuum step lies 0.26 ± 0.05 V from that of the stack with no layer, for an unknown cause. So the zero of these shifts is unsure by about that much, and those from the blank were mostly more negative than the measured ones.", "threshold_shift_of_all_cells_V": {"mean": -0.529, "standard_error": 0.073, "cells": 128, "mean_from_the_stack_with_no_layer": -0.265}, "r2SCAN": {"vacuum_step_hafnia_less_silica_eV": 0.63, "slab_gap_eV": 3.573, "highest_filled_state_shares": {"Si": 0.0, "O": 0.96, "Hf": 0.04, "Y": 0.0, "Li": 0.0}, "lowest_empty_state_shares": {"Si": 0.19, "O": 0.69, "Hf": 0.06, "Y": 0.06, "Li": 0.01}, "threshold_shift_V": -2.035, "largest_force_left_eV_per_angstrom": 0.07, "dopants": {"Li": {"effective_coordination_number": 3.35, "oxygen_bond_angstrom": 1.967, "share_of_its_oxygens_on_Si": 0.57, "share_of_its_oxygens_on_Hf": 0.43}, "Y": {"effective_coordination_number": 5.34, "oxygen_bond_angstrom": 2.255, "share_of_its_oxygens_on_Si": 0.35, "share_of_its_oxygens_on_Hf": 0.7}}, "Si_O_Si_bridges": 44, "oxygens_on_one_Si": 8, "O_O_bonds": 0}, "structure_from_the_learned_potentials": {"cell_angstrom": [10.5, 10.5, 29.0], "elements": "Si O Si O O Si Si O Si O O O O Si O Si O O O O Si O Si O O Si Si Si O O O O Si O O Si O O O Si O O O Si O Si O O O O O O O Si Si O O O O O O O Si Si Si O Si O O Si O O O Hf O O O Hf Hf O Hf O O O O O O O O O O Hf O O O Hf O O O Hf O O O O O Hf O O O Hf O Hf O Hf Hf O Hf O O O O O Hf Hf O Hf Hf O O O Hf O Hf Hf O O Hf O O O Hf O Hf Hf O Y O Y O Y O O O O O Y O Li Y Li O Y", "tags": "000011000110111111111010000111101010110101001101010011001110000000001100122111212212122122211111112122112221221221221211122211112212211221222111111111111111111111", "positions_angstrom": [[4.75, 7.036, 8.744], [2.42, 5.132, 5.998], [0.911, 1.338, 6.263], [9.968, 1.146, 5.494], [8.199, 0.98, 12.142], [7.11, 5.465, 9.337], [4.015, 5.354, 6.376], [6.361, 6.863, 8.954], [9.177, 10.267, 5.927], [10.046, 7.653, 9.755], [9.12, 7.642, 14.848], [8.077, 5.046, 8.097], [2.379, 3.054, 13.388], [4.082, 0.628, 11.004], [5.874, 4.564, 9.973], [2.41, 7.476, 13.761], [2.08, 4.25, 10.848], [0.055, 8.729, 12.085], [4.524, 0.712, 9.465], [1.975, 8.785, 9.746], [1.435, 4.752, 9.398], [4.184, 5.686, 7.984], [3.055, 8.329, 10.865], [8.884, 2.545, 8.209], [4.571, 6.675, 5.588], [6.017, 2.934, 6.351], [1.333, 4.062, 6.591], [6.85, 1.577, 11.506], [2.555, 7.459, 12.135], [8.179, 7.686, 11.893], [3.69, 9.663, 11.486], [9.097, 10.41, 7.567], [9.546, 4.717, 10.972], [2.568, 8.235, 5.607], [2.871, 1.667, 11.206], [8.727, 3.839, 7.235], [0.185, 1.103, 12.718], [6.956, 1.328, 9.912], [7.56, 3.459, 6.146], [9.686, 7.63, 11.379], [10.188, 4.301, 6.598], [6.758, 3.106, 12.021], [1.618, 2.688, 5.757], [0.97, 7.788, 8.959], [1.716, 6.322, 9.152], [9.683, 1.588, 11.607], [4.386, 8.223, 7.683], [9.567, 3.244, 11.634], [6.209, 0.022, 7.602], [9.832, 1.012, 10.071], [0.701, 8.116, 7.425], [10.209, 9.089, 5.406], [10.356, 4.564, 9.589], [2.79, 3.152, 11.851], [6.171, 10.5, 5.972], [0.667, 1.459, 7.862], [8.097, 5.318, 10.629], [4.34, 3.642, 11.953], [4.153, 7.368, 10.186], [5.818, 1.536, 5.511], [7.659, 10.104, 5.397], [1.819, 3.884, 8.113], [4.148, 8.184, 6.061], [5.887, 1.155, 8.712], [1.2, 8.951, 6.121], [4.926, 4.071, 5.958], [9.696, 1.158, 8.453], [5.078, 9.391, 5.471], [10.218, 5.959, 11.849], [5.771, 4.364, 11.591], [1.77, 10.483, 6.132], [5.759, 2.565, 7.921], [4.533, 8.334, 19.557], [4.368, 2.541, 23.179], [0.368, 9.544, 21.591], [3.559, 8.982, 17.132], [9.685, 2.163, 18.999], [5.089, 9.111, 15.768], [7.034, 7.791, 22.076], [7.187, 7.74, 19.901], [4.37, 6.04, 23.178], [3.225, 0.792, 23.601], [6.515, 8.023, 14.981], [5.667, 7.789, 23.548], [6.235, 3.079, 15.426], [0.37, 6.043, 21.59], [5.618, 9.543, 21.592], [1.086, 0.274, 15.555], [0.415, 4.291, 23.545], [8.144, 2.541, 21.787], [8.146, 6.041, 21.785], [8.135, 3.486, 16.037], [8.664, 4.918, 14.756], [7.133, 4.346, 19.95], [1.729, 4.147, 19.8], [3.016, 9.56, 19.167], [8.853, 10.133, 15.764], [7.108, 0.707, 19.946], [8.474, 4.291, 23.598], [7.985, 6.003, 19.105], [5.615, 2.542, 21.592], [3.226, 7.792, 23.6], [2.272, 0.752, 20.002], [7.656, 6.605, 17.314], [0.365, 2.54, 21.588], [9.62, 2.54, 23.175], [3.224, 4.292, 23.603], [1.882, 7.94, 19.886], [5.666, 4.29, 23.548], [9.622, 9.54, 23.179], [1.228, 9.686, 18.019], [9.619, 6.04, 23.176], [0.418, 0.792, 23.548], [1.858, 9.036, 16.154], [1.783, 4.291, 22.075], [2.896, 9.542, 21.788], [0.27, 7.846, 18.719], [5.618, 6.04, 21.591], [9.682, 2.299, 15.933], [6.397, 9.237, 17.348], [8.598, 4.17, 17.896], [8.476, 0.793, 23.603], [4.37, 9.541, 23.177], [7.033, 0.791, 22.077], [5.382, 0.975, 12.006], [6.158, 9.445, 19.36], [8.089, 8.396, 16.428], [9.188, 8.935, 18.171], [2.893, 2.542, 21.79], [2.897, 6.04, 21.788], [0.201, 3.928, 18.375], [5.666, 0.793, 23.55], [1.782, 0.79, 22.073], [2.848, 2.552, 19.362], [1.538, 2.36, 17.837], [8.145, 9.542, 21.794], [1.785, 7.791, 22.074], [4.604, 0.407, 18.552], [8.476, 7.788, 23.602], [0.417, 7.792, 23.547], [7.032, 4.291, 22.074], [10.003, 5.99, 19.026], [5.159, 1.841, 17.107], [7.791, 2.52, 19.341], [3.55, 8.249, 14.625], [9.992, 0.572, 17.374], [0.704, 4.478, 16.544], [1.463, 2.565, 15.48], [0.874, 7.39, 16.882], [10.032, 9.852, 13.868], [5.198, 0.474, 15.284], [5.928, 5.551, 12.601], [4.477, 3.121, 18.439], [7.156, 1.983, 17.536], [2.015, 5.948, 14.051], [4.774, 2.387, 14.079], [3.609, 2.407, 15.848], [1.623, 5.684, 12.213], [0.1, 6.084, 15.202], [4.266, 6.588, 20.278], [1.132, 8.304, 14.361], [7.505, 6.604, 13.622]]}, "structure_after_r2SCAN": {"cell_angstrom": [10.5, 10.5, 29.0], "elements": "Si O Si O O Si Si O Si O O O O Si O Si O O O O Si O Si O O Si Si Si O O O O Si O O Si O O O Si O O O Si O Si O O O O O O O Si Si O O O O O O O Si Si Si O Si O O Si O O O Hf O O O Hf Hf O Hf O O O O O O O O O O Hf O O O Hf O O O Hf O O O O O Hf O O O Hf O Hf O Hf Hf O Hf O O O O O Hf Hf O Hf Hf O O O Hf O Hf Hf O O Hf O O O Hf O Hf Hf O Y O Y O Y O O O O O Y O Li Y Li O Y", "tags": "000011000110111111111010000111101010110101001101010011001110000000001100122111212212122122211111112122112221221221221211122211112212211221222111111111111111111111", "positions_angstrom": [[4.75, 7.036, 8.744], [2.42, 5.132, 5.998], [0.911, 1.338, 6.263], [9.968, 1.146, 5.494], [8.21, 1.036, 12.132], [7.122, 5.479, 9.333], [4.015, 5.354, 6.376], [6.361, 6.863, 8.954], [9.177, 10.267, 5.927], [10.046, 7.672, 9.732], [9.1, 7.889, 14.74], [8.077, 5.046, 8.097], [2.384, 3.185, 13.339], [4.081, 0.67, 10.994], [5.891, 4.57, 9.935], [2.428, 7.589, 13.763], [2.058, 4.284, 10.82], [0.04, 8.802, 12.041], [4.516, 0.728, 9.449], [1.983, 8.797, 9.717], [1.421, 4.774, 9.382], [4.184, 5.686, 7.984], [3.056, 8.364, 10.853], [8.884, 2.545, 8.209], [4.571, 6.675, 5.588], [6.017, 2.934, 6.351], [1.333, 4.062, 6.591], [6.852, 1.61, 11.492], [2.551, 7.513, 12.127], [8.164, 7.718, 11.82], [3.688, 9.702, 11.462], [9.097, 10.41, 7.567], [9.556, 4.779, 10.959], [2.568, 8.235, 5.607], [2.864, 1.702, 11.185], [8.727, 3.839, 7.235], [0.233, 1.194, 12.646], [6.963, 1.337, 9.9], [7.56, 3.459, 6.146], [9.682, 7.683, 11.359], [10.188, 4.301, 6.598], [6.763, 3.145, 11.988], [1.618, 2.688, 5.757], [0.97, 7.788, 8.959], [1.726, 6.334, 9.117], [9.686, 1.648, 11.577], [4.386, 8.223, 7.683], [9.563, 3.298, 11.593], [6.209, 0.022, 7.602], [9.821, 1.027, 10.058], [0.701, 8.116, 7.425], [10.209, 9.089, 5.406], [10.34, 4.617, 9.557], [2.792, 3.196, 11.809], [6.171, 10.5, 5.972], [0.667, 1.459, 7.862], [8.1, 5.354, 10.619], [4.342, 3.683, 11.852], [4.154, 7.39, 10.18], [5.818, 1.536, 5.511], [7.659, 10.104, 5.397], [1.819, 3.884, 8.113], [4.148, 8.184, 6.061], [5.887, 1.155, 8.712], [1.2, 8.951, 6.121], [4.926, 4.071, 5.958], [9.696, 1.158, 8.453], [5.078, 9.391, 5.471], [10.239, 6.02, 11.816], [5.782, 4.402, 11.556], [1.77, 10.483, 6.132], [5.759, 2.565, 7.921], [4.589, 8.636, 19.478], [4.461, 2.862, 23.058], [0.461, 9.866, 21.47], [3.582, 9.238, 17.07], [9.726, 2.439, 18.905], [5.095, 9.351, 15.7], [7.127, 8.112, 21.955], [7.26, 8.042, 19.772], [4.464, 6.361, 23.057], [3.318, 1.113, 23.48], [6.511, 8.279, 14.884], [5.76, 8.111, 23.427], [6.266, 3.315, 15.344], [0.463, 6.364, 21.469], [5.711, 9.865, 21.471], [1.113, 0.475, 15.482], [0.508, 4.612, 23.424], [8.237, 2.862, 21.666], [8.239, 6.363, 21.664], [8.172, 3.697, 15.974], [8.668, 5.149, 14.686], [7.186, 4.647, 19.835], [1.809, 4.464, 19.682], [3.057, 9.847, 19.095], [8.867, 10.385, 15.661], [7.169, 1.005, 19.828], [8.567, 4.613, 23.477], [8.012, 6.286, 18.984], [5.708, 2.864, 21.471], [3.319, 8.113, 23.479], [2.346, 1.063, 19.885], [7.672, 6.848, 17.178], [0.458, 2.861, 21.467], [9.713, 2.861, 23.054], [3.317, 4.613, 23.482], [1.947, 8.217, 19.779], [5.759, 4.612, 23.427], [9.715, 9.862, 23.058], [1.253, 9.946, 17.954], [9.712, 6.361, 23.055], [0.511, 1.114, 23.426], [1.877, 9.251, 16.111], [1.876, 4.613, 21.954], [2.989, 9.864, 21.667], [0.289, 8.131, 18.689], [5.711, 6.362, 21.47], [9.72, 2.528, 15.849], [6.412, 9.504, 17.241], [8.646, 4.438, 17.8], [8.569, 1.114, 23.482], [4.463, 9.863, 23.056], [7.126, 1.113, 21.956], [5.382, 1.024, 11.975], [6.209, 9.738, 19.279], [8.088, 8.661, 16.342], [9.207, 9.206, 18.064], [2.986, 2.864, 21.669], [2.99, 6.362, 21.667], [0.249, 4.197, 18.316], [5.759, 1.114, 23.429], [1.876, 1.112, 21.952], [2.923, 2.864, 19.276], [1.591, 2.642, 17.767], [8.238, 9.863, 21.674], [1.878, 8.113, 21.953], [4.658, 0.688, 18.451], [8.569, 8.11, 23.481], [0.51, 8.114, 23.426], [7.125, 4.613, 21.953], [10.02, 6.271, 18.933], [5.21, 2.109, 17.046], [7.84, 2.814, 19.256], [3.57, 8.387, 14.592], [10.01, 0.814, 17.308], [0.716, 4.719, 16.478], [1.497, 2.802, 15.463], [0.869, 7.633, 16.853], [10.063, 9.982, 13.837], [5.183, 0.706, 15.195], [5.933, 5.595, 12.557], [4.56, 3.416, 18.349], [7.212, 2.256, 17.443], [2.013, 6.072, 14.08], [4.792, 2.591, 14.048], [3.645, 2.676, 15.803], [1.633, 5.72, 12.262], [0.069, 6.323, 15.186], [4.338, 6.893, 20.177], [1.155, 8.442, 14.331], [7.457, 6.762, 13.616]]}, "run_times": ["melt and quench of 2 cells with the learned potential PET-MAD, 64 runs (162 atoms): 1,920 to 5,790 s each on 4 vCPUs (AMD EPYC, Intel Xeon).", "r²SCAN relaxation, 128 runs (162 atoms): 92 to 1,271 s each on 16 vCPUs (AMD EPYC, Intel Xeon).", "HSE06 single point, 4 runs (162 atoms): 438 to 804 s each on 16 vCPUs (AMD EPYC, Intel Xeon)."]}